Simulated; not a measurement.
{"formula": "RbLaSeS", "space_group": "R3m", "property": "band gap", "method": {"name": "HSE06, without phonons or spin–orbit coupling, but for the values that name the coupling", "program": "dft", "known_error": "In our tests on 150 semiconductors to which it gave 1 to 4 eV, HSE06 missed the measured gap by 0.3 eV on average, and was up to about 1 eV too narrow in ionic ones."}, "notes": ["The change that spin–orbit coupling makes to the gap is from HSE06 made self-consistent with it.", "In our tests on 16 gaps under 4 eV, HSE06 with the coupling was 0.2 eV narrower than measured on average, and it can be 1 eV narrower in an ionic crystal.", "Coordinates of k are in the reciprocal axes of the conventional cell."], "values": {"band_gap_eV": 3.15, "gap_type": "indirect", "valence_top_at": "Γ", "conduction_bottom_at": "zone-boundary point k = (0, 0.5, 1)", "least_direct_gap_eV": 3.5, "least_direct_gap_at": "zone-boundary point k = (0, 0.5, 1)", "band_gap_with_spin_orbit_eV": 3.04, "least_direct_gap_with_spin_orbit_eV": 3.4}, "structure": {"cell": {"a": 4.366, "c": 23.225}, "sites": [["Rb", "3a", 0, 0, 0], ["La", "3a", 0, 0, 0.495], ["Se", "3a", 0, 0, 0.2333], ["S", "3a", 0, 0, 0.7647]], "relaxed_in": "r²SCAN+rVV10", "starting_structure": "a calculated one from the Open Quantum Materials Database"}, "ground_state": {"method": "r²SCAN+rVV10", "program": "dft", "energy_above_hull_meV_per_atom": 4, "band_gap_eV": 2.68, "magnetic_order": "none"}, "run_times": {"this_property": ["HSE06 single point with band energies (4 atoms, 81 k-points, bands at 4 k-points): 14 s on 16 vCPUs (AMD EPYC).", "r²SCAN+SOC single point with band energies (4 atoms, 49 k-points, with a search for the band edges over many further k-points): 7 s on 16 vCPUs (Intel Xeon).", "HSE06+SOC single point with band energies (4 atoms, 81 k-points, bands at 1 k-point): 38 s on 16 vCPUs (AMD EPYC).", "r²SCAN single point, 2 runs (4 atoms): 4 s (81 k-points) and 8 s (338 k-points) on 4 vCPUs (Intel Xeon).", "r²SCAN single point with band energies, 2 runs (4 atoms, 81 k-points): 7 s (bands at 8 k-points) and 11 s (bands at 69 k-points) on 4 vCPUs (Intel Xeon).", "Together these used 18 vCPU-minutes."]}}